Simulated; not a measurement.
{"formula": "Na2W2O7", "space_group": "Cmce", "property": "orbital make-up of the electronic states", "method": {"name": "r²SCAN, with Löwdin's projections of the states", "program": "our DFT code", "known_error": "In our tests on 61 crystals, our DFT code and VASP agreed within 0.05 eV on a centre and 1 point on a share nine times in ten, but another choice of orbitals often changes a share by 10 to 60% of itself, and typically moves a centre by 0.1 eV, or by 0.3 for an early metal's d and 0.7 for a metal's p."}, "notes": ["Our DFT code projects the states on free atoms' orbitals, made orthogonal by Löwdin's method, and our own script averages over energy, so counts and shares are approximate.", "A shell's centre is the mean energy of the middle 80% of its filled states, over all its element's atoms, and its marks are the means around their 10% and 90% points. Its count includes its share of the bonds, so a formally empty shell has one too.", "What a shell has below the lowest energy that is counted, as in the 2s bands of N, O and F, is left out, so its count can be short.", "Energies are from the valence-band top, and states are counted down to −12 eV. A shell may have gaps between its marks, so its centre is a mean and needn't be a level. Weight in a distant band can pull a mark far out, and the centre too.", "The shares of the highest filled and the lowest empty state are means over any states that are degenerate with them. Those within 0.3 eV can differ, since a flatter band nearby can outweigh that state.", "The rest of the states lies in shells that aren't named, such as most elements' outer s, or in no orbital, as between the atoms. Most metals' empty p shells aren't projected on, so their neighbours' counts and shares take in part of that weight.", "These states are calculated without spin–orbit coupling, which would split W 5d.", "The remaining notes are on the crystal's structure and ground state.", "In a wide-gap oxide of Ti, V, Nb, Ta, Mo or W, the gap in r²SCAN is typically 0 to 15% below the measured edge of absorption, by our tests.", "With spin–orbit coupling a gap in r²SCAN is usually too narrow, so it needn't be nearer the real one than the gap without."], "caution": "The crystal's structure or ground state is in some doubt; see the notes after the results.", "structure": {"cell": {"a": 7.214, "b": 11.878, "c": 14.734}, "sites": [["Na", "8d", 0.2515, 0, 0], ["Na", "8f", 0, 0.1704, 0.3447], ["W", "8e", 0.25, 0.4126, 0.25], ["W", "8f", 0, 0.2476, 0.5848], ["O", "8f", 0, 0.1229, 0.0283], ["O", "8f", 0, 0.1257, 0.7813], ["O", "8f", 0, 0.1396, 0.5021], ["O", "16g", 0.202, 0.0047, 0.3388], ["O", "16g", 0.2027, 0.2342, 0.6555]], "relaxed_in": "r²SCAN", "starting_structure": "a measured one from the Crystallography Open Database"}, "values": {"filled_shells": {"W 5d": {"electrons_per_atom": 3.1, "centre_eV": -3.48, "lower_mark_eV": -4.7, "upper_mark_eV": -2.2}, "O 2p": {"electrons_per_atom": 4.8, "centre_eV": -1.87, "lower_mark_eV": -4.2, "upper_mark_eV": -0.3}}, "shares_within_0.3_eV_of_the_valence_band_top_percent": {"O 2p": 98, "W 5d": 1, "the rest": 1}, "shares_within_0.3_eV_of_the_conduction_band_bottom_percent": {"W 5d": 65, "O 2p": 29, "the rest": 6}, "shares_of_the_highest_filled_state_percent": {"O 2p": 98, "W 5d": 1, "the rest": 1}, "shares_of_the_lowest_empty_state_percent": {"W 5d": 67, "O 2p": 24, "the rest": 8}}, "ground_state": {"method": "r²SCAN", "program": "our DFT code", "energy_above_hull_meV_per_atom": 0, "magnetic_order": "none"}, "notes_on_the_results": {"notes": ["The remaining notes are on the crystal's structure and ground state.", "The ground state's band edges weren't searched for again with spin–orbit coupling, so its gap with that may be too wide."]}, "run_times": {"this_property": ["Our DFT code, r²SCAN single point with density of states (44 atoms, 48 k-points, 324-point k-mesh for the density of states): 2.1 min on 16 vCPUs (Intel Xeon)."]}}